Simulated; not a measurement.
{"formula": "SrBi2Ta2O9", "space_group": "Aea2", "property": "point defect", "of": {"defect": "O vacancy", "site": ["O", "4a", 0, 0, 0.4866]}, "method": {"name": "HSE06 supercell at one k-point, with the atoms held where r²SCAN left them after a search in PBEsol, and corrected for its size", "program": "VASP 6.6.1, with our DFT code for the band gap and the permittivities, and pydefect 0.10.1 for the correction", "known_error": "Seven anion vacancies' levels were 0.5 eV from measured ones on average."}, "caution": "Some of these results are doubtful; see the notes after them.", "values": {"stable_charges": null, "transition_levels": null}, "structure": {"cell": {"a": 5.554, "b": 25.159, "c": 5.585}, "sites": [["Sr", "4a", 0, 0, 0], ["Bi", "8b", -0.0065, 0.2003, 0.1081], ["Ta", "8b", -0.0004, 0.0833, 0.5016], ["O", "4a", 0, 0, 0.4866], ["O", "8b", -0.0113, 0.158, 0.477], ["O", "8b", 0.2384, 0.076, 0.2304], ["O", "8b", 0.2405, 0.4256, 0.2508], ["O", "8b", 0.2545, 0.2499, 0.8035]], "relaxed_in": "r²SCAN", "starting_structure": "a calculated one from the Open Quantum Materials Database"}, "ground_state": {"method": "r²SCAN", "program": "our DFT code", "energy_above_hull_meV_per_atom": 5, "magnetic_order": "none"}, "notes_on_the_results": {"notes": ["By its imaginary polar vibration the perfect crystal would distort at 0 K, and these numbers are for the undistorted form.", "Charges from +2 to 0 were calculated, in a supercell of 112 atoms whose images lie 11.2 Å apart. There, at one mean-value k-point, away from Γ, VASP relaxed eight defect structures with PBEsol, and then, with r²SCAN, the best at each charge that the defect held. A relaxation stops, often at its first step in the second functional, once it is predicted to gain under 4 meV more in the first or 8 meV in the second, and that gain is counted. One that runs out of steps may have up to 50 meV left. The size correction (after Kumagai and Oba) uses a static permittivity taken as 43 to 95 by axis. In our DFT code's perturbation theory with r²SCAN a polar vibration is imaginary, at 49i cm⁻¹, so the crystal has no static permittivity of its own, and that vibration is taken as real and very soft. Of two sites it is on the one that is lowest at a charge of +2, by 0.25 eV in PBEsol. Its other charges were started only there, and on another site its levels may differ. Of the five sites that O has, only three were calculated.", "VASP then ran HSE06 on two of the defect's structures and on the perfect cell, with the atoms held. Those are the states that were stable in r²SCAN or might become so, and the hybrid hasn't tested any other charge. The valence-band top is the perfect cell's highest level, moved by r²SCAN's step from its k-point to the true top, and the gap of 3.7 eV is HSE06's by our DFT code. These values leave out spin–orbit coupling, which narrows the ground state's gap by 0.02 eV.", "Its levels in HSE06 aren't settled, since not every run finished soundly.", "Counting from the valence-band top, the study from r²SCAN's energies, in the same gap, has (+2/+1) shallow, under 0.01 eV from the conduction-band bottom by a hydrogen-like model; (+1/0) shallow, under 0.01 eV from the conduction-band bottom by a hydrogen-like model.", "These further numbers aren't settled. HSE06 has only a state at a charge of +2, and so no level.", "The remaining notes are on the crystal's structure and ground state.", "The crystal lies 5 meV per atom above another structure of this formula, a measured one (COD 1525918) in space group Cmc2_1.", "Without spin–orbit coupling, a wide gap in r²SCAN of an oxide of Bi is typically within about 10% of the measured edge of absorption."]}, "run_times": {"this_property": ["Our DFT code, r²SCAN single point (28 atoms, 32 k-points): 32 s on 4 vCPUs (AMD EPYC).", "Our DFT code, r²SCAN single point (28 atoms, 100 k-points): 20 s on 16 vCPUs (AMD EPYC).", "Our DFT code, HSE06 single point with band energies (28 atoms, 32 k-points, bands at 1 k-point): 3.6 min on 16 vCPUs (AMD EPYC).", "Our DFT code, r²SCAN single point with band energies (28 atoms, 60 k-points, bands at 4 k-points): 42 s on 4 vCPUs (AMD EPYC).", "Our DFT code, r²SCAN DFPT Γ-point phonons, permittivity and Born charges with their ground state (28 atoms, 48 k-points, further k-points of its own for the field's response): 3.2 min on 16 vCPUs (AMD EPYC).", "pydefect, finite-size charge corrections, 8 runs: 2 to 4 s each on 4 vCPUs, summing to 20 s.", "Its runs, timed or not, include those on the perfect crystal, and the semilocal search for the defect's structures."]}}